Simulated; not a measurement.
{"formula": "Ca4Al2Si2O11", "space_group": "C2", "property": "point defect", "of": {"defect": "Al on Si's site"}, "method": {"name": "DD-RSH-CAM supercell at one k-point, with the atoms held where r²SCAN left them after a search in PBEsol, and corrected for its size", "program": "VASP 6.6.1, with our DFT code for the band gap and the permittivities, and pydefect 0.10.1 for the correction"}, "notes": ["Charges from +3 to −1 were calculated, in a supercell of 76 atoms whose images lie 10.4 Å apart. There, at one mean-value k-point, away from Γ, VASP relaxed 15 defect structures with PBEsol, and then, with r²SCAN, the best at each charge that the defect held. A relaxation stops, often at its first step in the second functional, once it is predicted to gain under 4 meV more in the first or 8 meV in the second, and that gain is counted. One that runs out of steps may have up to 50 meV left. The size correction (after Kumagai and Oba) uses a static permittivity of 11.6 to 19.1 by axis.", "VASP then ran DD-RSH-CAM on four of the defect's structures and on the perfect cell, with the atoms held. Those are the states that were stable in r²SCAN or might become so, and the hybrid hasn't tested any other charge. The valence-band top is the perfect cell's highest level, moved by r²SCAN's step from its k-point to the true top, and the gap of 8.4 eV is DD-RSH-CAM's by our DFT code. DD-RSH-CAM's share of exact exchange falls from 100% at short range to 31% at long range, which is the inverse of the crystal's electronic permittivity, and is half way between at 0.3 Å.", "This Al has no valence electron left to give once the defect's charge is −1, so at +1 the further holes are on the host's atoms. Only the nearest neighbours are listed, so longer bonds may be left out.", "In our tests on nine oxides of Zn, Cd or main-group metals, DD-RSH-CAM's gap was always wider than the measured one, by 0.7 eV on average. So this gap may be too wide, and levels may lie nearer one edge or both than is given.", "The remaining notes are on the crystal's structure and ground state.", "The gap in r²SCAN is typically 20 to 30% too narrow, by our tests."], "caution": "Some of these results are doubtful; see the notes after them.", "structure": {"cell": {"a": 9.146, "b": 5.206, "c": 9.125, "beta": 109.52}, "sites": [["Ca", "2a", 0, 0, 0], ["Ca", "2b", 0, 0.5685, 0.5], ["Ca", "4c", 0.2382, 0.5061, 0.2215], ["Al", "4c", 0.1277, 0.507, 0.8793], ["Si", "4c", 0.1095, 0.0157, 0.3389], ["O", "2a", 0, 0.5334, 0], ["O", "4c", 0.0163, 0.7931, 0.7535], ["O", "4c", 0.0203, 0.2893, 0.2812], ["O", "4c", 0.1662, 0.9541, 0.5193], ["O", "4c", 0.2249, 0.2251, 0.9906], ["O", "4c", 0.2483, 0.9957, 0.2622]], "relaxed_in": "r²SCAN", "starting_structure": "a calculated one from the Materials Cloud three-dimensional crystals database, as copied in the data set Massive Atomic Diversity"}, "values": {"host_band_gap_eV": 8.38, "stable_charges": [1, -1], "further_charges_may_be_stable": true, "transition_levels": [{"charges": "+1/-1", "above_valence_band_eV": 1.77, "below_conduction_band_eV": 6.61}]}, "ground_state": {"method": "r²SCAN", "program": "our DFT code", "energy_above_hull_meV_per_atom": 34, "magnetic_order": "none"}, "notes_on_the_results": {"notes": ["As the Fermi level rises through the gap, the defect's charge goes from +1 to −1. (+1/−1) lies 1.77 eV above the valence-band top and 6.61 eV below the conduction-band bottom. It takes more than one electron at once, but there the charge 0 lies 0.05 eV higher, so near that a negative U isn't shown.", "Counting from the valence-band top, the study from r²SCAN's energies, in HSE06's gap of 6.6 eV, has (0/−1) at 1.09 eV. That puts (0/−1) 5.48 eV below HSE06's conduction-band bottom. That study's energy at a charge of 0 isn't plain r²SCAN's, whose self-interaction tends to spread a carrier. The trapped hole's energy is taken from its orbital, as calculated in the same structure without that carrier.", "At a charge of −1, it has 4 O at 1.68 to 1.77 Å, where Si had 4 O at 1.58 to 1.65 Å. At a charge of +1, it has 5 O at 1.72 to 1.94 Å, where Si had 4 O at 1.58 to 1.65 Å, and lies 0.7 Å off the site, and 2 O atoms have moved 1.0 Å off their sites, and two O have formed a bond of 1.52 Å.", "At a charge of +1, DD-RSH-CAM leaves a force of 0.8 eV/Å, net of any in the perfect cell, on an atom, so that state might gain up to some tenths of an eV by relaxing. With self-interaction taken out, the study in r²SCAN traps a hole 1.09 eV from the valence-band top, at a charge of 0. Methods can differ by half an eV or more on such a carrier, even on one structure.", "No starting structure put a second hole into the first one's distortion, so a state with two may lie lower than any here, which would deepen its level or add one."], "on_the_method": {"known_error": "This sort of defect wasn't checked systematically, but donors' levels deeper than 0.1 eV were 0.4 eV from measured ones on average, and anion vacancies' 0.2 eV."}}, "run_times": {"this_property": ["Our DFT code, r²SCAN DFPT permittivity and Born charges with their ground state (19 atoms, 64 k-points, further k-points of its own for the field's response): 18 s on 16 vCPUs (AMD EPYC).", "Our DFT code, RPA@r²SCAN dielectric matrix at one q-point with its ground state (19 atoms, 3 k-points, 854 empty bands, 150 eV screening cutoff): 18 s on 16 vCPUs (AMD EPYC).", "Our DFT code, DD-RSH-CAM single point (19 atoms, 24 k-points): 47 s on 16 vCPUs (AMD EPYC).", "Our DFT code, DD-RSH-CAM's screened stand-in single point with band energies (19 atoms, 24 k-points, bands at 1 k-point): 66 s on 16 vCPUs (AMD EPYC).", "Our DFT code, r²SCAN single point (19 atoms, 64 k-points): 16 s on 4 vCPUs (AMD EPYC).", "Our DFT code, HSE06 single point with band energies (19 atoms, 24 k-points, bands at 1 k-point): 52 s on 16 vCPUs (AMD EPYC).", "Our DFT code, r²SCAN single point with band energies (19 atoms, 98 k-points, bands at 4 k-points): 20 s on 4 vCPUs (AMD EPYC).", "Our DFT code, r²SCAN DFPT Γ-point phonons, permittivity and Born charges with their ground state (19 atoms, 64 k-points, further k-points of its own for the field's response): 36 s on 16 vCPUs (AMD EPYC).", "pydefect, finite-size charge corrections, 23 runs: 2 to 4 s each on 4 vCPUs, summing to 64 s.", "Its runs, timed or not, include those on the perfect crystal, and the semilocal search for the defect's structures."]}}